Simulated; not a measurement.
{"formula": "Rb2CaYbBi2", "space_group": "P-4m2", "property": "Bader charges", "method": {"name": "r²SCAN+rVV10, with Bader's analysis of the density", "program": "our DFT code", "known_error": "In our tests on over 100 crystals, our DFT code's and VASP's mean charges of an element differed by 0.01 e in the median, and by about 0.3 e at most, in perchlorates, where our DFT code's match a calculation with all the electrons."}, "notes": ["A Bader charge is not an oxidation state: in a salt it's usually smaller, and in an alloy it also counts how the atoms share the space.", "Our own script averages the atoms' charges, and gives any maximum of the density on a bond between two like atoms of a non-metal or metalloid to those atoms.", "The values leave out spin–orbit coupling.", "The remaining notes are on the crystal's structure and ground state.", "r²SCAN binds trivalent Yb too weakly, by about 0.6 eV for each Yb atom beyond its usual error, and divalent YbCl₂ by 0.4, in our tests against measurement.", "r²SCAN puts ytterbium's filled 4f states too high, so the real gap may be much wider than r²SCAN's.", "With spin–orbit coupling a gap in r²SCAN+rVV10 is usually too narrow, so it needn't be nearer the real one than the gap without."], "structure": {"cell": {"a": 5.388, "c": 8.619}, "sites": [["Rb", "2g", 0, 0.5, 0.3636], ["Ca", "1a", 0, 0, 0], ["Yb", "1b", 0.5, 0.5, 0], ["Bi", "2g", 0, 0.5, 0.799]], "relaxed_in": "r²SCAN+rVV10", "starting_structure": "a calculated one from the Open Quantum Materials Database"}, "values": {"mean_charges_e": {"Rb": 0.72, "Ca": 1.34, "Yb": 1.22, "Bi": -2.01}, "mean_basin_volumes_Å3": {"Rb": 34.9, "Ca": 17.0, "Yb": 22.8, "Bi": 69.6}}, "ground_state": {"method": "r²SCAN+rVV10", "program": "our DFT code", "energy_above_hull_meV_per_atom": 1, "magnetic_order": "none"}, "notes_on_the_results": {"notes": ["The remaining notes are on the crystal's structure and ground state.", "Spin–orbit coupling takes the ground state's density of states at the Fermi level from 0.00 to 2.65 per eV per atom."]}, "run_times": {"this_property": ["Our DFT code, r²SCAN+rVV10 single point with Bader charges (6 atoms, 150 k-points): 20 s on 4 vCPUs (AMD EPYC)."]}}